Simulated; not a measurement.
{"formula": "Cd2ZnSe3", "space_group": "Imm2", "property": "point defect", "of": {"defect": "In on Cd's site"}, "method": {"name": "DD-RSH-CAM supercell at one k-point, with the atoms held where r²SCAN+rVV10 left them after a search in PBEsol, and corrected for its size", "program": "VASP 6.6.1, with our DFT code for the band gap and the permittivities, and pydefect 0.10.1 for the correction", "known_error": "Seventeen donors' levels were 0.19 eV from measured ones on average, but the six deeper than 0.1 eV were 0.4 off and the worst 1.7."}, "notes": ["Charges from +1 to −1 were calculated, in a supercell of 48 atoms whose images lie 10.3 Å apart. There, at one mean-value k-point, away from Γ, VASP relaxed twelve defect structures with PBEsol, and then, with r²SCAN+rVV10, the best at each charge that the defect held. A relaxation stops, often at its first step in the second functional, once it is predicted to gain under 4 meV more in the first or 8 meV in the second, and that gain is counted. One that runs out of steps may have up to 50 meV left. The size correction (after Kumagai and Oba) uses a static permittivity of 9.7 to 9.9 by axis.", "Only the nearest neighbours are listed, so longer bonds may be left out.", "A shallow level's depth isn't the hybrid's own, since the model takes its mass and permittivity from the study in r²SCAN.", "The remaining notes are on the crystal's structure and ground state.", "The gap in r²SCAN+rVV10 is typically 20 to 30% too narrow, by our tests."], "values": {"host_band_gap_eV": 2.23, "stable_charges": [1, 0], "transition_levels": [{"charges": "+1/0", "above_valence_band_eV": 2.21, "below_conduction_band_eV": 0.02, "kind": "shallow donor"}]}, "structure": {"cell": {"a": 4.179, "b": 12.61, "c": 5.976}, "sites": [["Cd", "4d", 0, 0.3367, 0], ["Zn", "2a", 0, 0, 0.0014], ["Se", "2b", 0, 0.5, 0.7237], ["Se", "4d", 0, 0.1586, 0.7676]], "relaxed_in": "r²SCAN+rVV10", "starting_structure": "a calculated one from the Alexandria database"}, "ground_state": {"method": "r²SCAN+rVV10", "program": "our DFT code", "energy_above_hull_meV_per_atom": 8, "magnetic_order": "none"}, "notes_on_the_results": {"notes": ["VASP then ran DD-RSH-CAM on three of the defect's structures and on the perfect cell, with the atoms held. Those are the states that were stable in r²SCAN or might become so, and the hybrid hasn't tested any other charge. The valence-band top is the perfect cell's highest level, moved by r²SCAN's step from its k-point to the true top, and the gap of 2.2 eV is DD-RSH-CAM's by our DFT code. DD-RSH-CAM's share of exact exchange falls from 100% at short range to 15% at long range, which is the inverse of the crystal's electronic permittivity, and is half way between at 0.4 Å.", "As the Fermi level rises through the gap, the defect's charge goes from +1 to 0. (+1/0) is shallow: no deeper state of its electron was found, and a hydrogen-like model with a calculated band mass of 0.12 free-electron masses binds it by roughly 0.017 eV. No negative state was found to be stable in the gap.", "Counting from the valence-band top, the study from r²SCAN+rVV10's energies, in HSE06's gap of 1.7 eV, has (+1/0) shallow, about 0.017 eV from the conduction-band bottom by a hydrogen-like model.", "At a charge of +1, it has 4 Se at 2.59 Å, where Cd had 4 Se at 2.64 Å."]}, "run_times": {"this_property": ["Our DFT code, r²SCAN DFPT permittivity and Born charges with their ground state (6 atoms, 144 k-points, 576-point k-mesh for the density and further k-points of its own for the field's response): 4.2 min on 4 vCPUs (Intel Xeon 6975P-C).", "Our DFT code, RPA@r²SCAN dielectric matrix at one q-point with its ground state (6 atoms, 9 k-points, 657 empty bands, 150 eV screening cutoff): 24 s on 16 vCPUs (AMD EPYC).", "Our DFT code, DD-RSH-CAM single point (6 atoms, 135 k-points): 81 s on 16 vCPUs (AMD EPYC).", "Our DFT code, r²SCAN single point, 2 runs (6 atoms): 7 s (64 k-points) and 7 s (243 k-points) on 4 vCPUs.", "Our DFT code, r²SCAN single point with band energies (6 atoms, 64 k-points, bands at 78 k-points): 6 s on 16 vCPUs (AMD EPYC).", "Our DFT code, r²SCAN single point with band energies, 2 runs (6 atoms, bands at 4 k-points): 8 s (64 k-points) and 11 s (135 k-points) on 4 vCPUs.", "Our DFT code, HSE06 single point (6 atoms, 135 k-points): 52 s on 16 vCPUs (AMD EPYC).", "Our DFT code, r²SCAN DFPT Γ-point phonons, permittivity and Born charges with their ground state (6 atoms, 144 k-points, 576-point k-mesh for the density and further k-points of its own for the field's response): 87 s on 16 vCPUs (AMD EPYC).", "pydefect, finite-size charge corrections, 19 runs: 2 to 4 s each on 4 vCPUs, summing to 54 s.", "Its runs, timed or not, include those on the perfect crystal, and the semilocal search for the defect's structures."]}}